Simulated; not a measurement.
{"series": "A molecule parts over two of the surface's atoms (the proton's relay: none; the surface: GaN(10-10), with one F on each top Ga and one H on each top N; the atoms to which its halves are drawn: Ga and NH)", "what_changes": "the etchant", "about": "These values are gathered from the members' own records, and the series may have further members that aren't given here. A pair of members is compared in the methods that have both. The methods disagree on it if two put it in opposite orders, each by more than any stated margin, and it's otherwise too close to tell if one is within that margin. Signs are counted likewise. A percentage is null where the mean size is within the margin. Agreement between methods doesn't show that they're right.", "quantities": [{"quantity": "the barrier from the lowest earlier minimum on the surface to the saddle, in eV", "methods_and_checks": ["Plane-wave PAW DFT on slabs in VASP 6.6.1, with no zero-point terms. A learned potential proposed the structures, r²SCAN+rVV10 converged them, and any other method is a single point on those. This sort of step hasn't been checked against measurements. Where 17 saddles from the same search were set against experiments, mostly for small molecules on silicon and metals, r²SCAN+rVV10's energy from the gas was off by 0.38 eV on average (70% of their mean size), and too low in 16. These checks, and any counts of repeated searches, are from calculations in our DFT code, another code. The quickest 26 of 28 steps that were searched afresh in both codes had the same sort of outcome, though in one a search found only a part of the path. Their r²SCAN+rVV10 barriers and other energies differed by a mean 0.018 eV (under 2%), and by at most 0.05 eV but for two reaction energies (0.13 and 0.28 eV), whose searches probably found different products. The other 2 weren't compared. RPBE has no dispersion term, so can put a state that dispersion binds, as it does a large adsorbed molecule, far too high. The methods' agreement is therefore also counted without it."], "members": [{"member": "HBr", "note": "Its path leads to Br (on 1 Ga) + *NH–H, in a form 0.50 eV above the lowest product found in r²SCAN+rVV10. The barrier to that one wasn't calculated.", "r²SCAN+rVV10": 1.87, "HSE06-D3(BJ)": 2.0, "rev-vdW-DF2": 1.87, "RPBE": 2.14}, {"member": "HCl", "r²SCAN+rVV10": 1.89, "HSE06-D3(BJ)": 2.03, "rev-vdW-DF2": 1.9, "RPBE": 2.19}, {"member": "HF", "r²SCAN+rVV10": 1.69, "HSE06-D3(BJ)": 1.86, "rev-vdW-DF2": 1.71, "RPBE": 1.9}, {"member": "HI", "note": "Its path leads to I (on 1 Ga) + *NH–H, in a form 0.55 eV above the lowest product found in r²SCAN+rVV10. The barrier to that one wasn't calculated.", "r²SCAN+rVV10": 1.97, "HSE06-D3(BJ)": 2.07, "rev-vdW-DF2": 1.96, "RPBE": 2.25}], "agreement": {"margin": 0.03, "all methods but RPBE": {"on_each_member's_sign": {"agree": 4, "disagree": 0}, "on_each_pair's_order": {"agree": 5, "disagree": 0, "too_close_to_tell": 1}}, "all methods": {"on_each_member's_sign": {"agree": 4, "disagree": 0}, "on_each_pair's_order": {"agree": 5, "disagree": 0, "too_close_to_tell": 1}}, "HSE06-D3(BJ) against r²SCAN+rVV10": {"on_each_member's_sign": {"agree": 4, "disagree": 0}, "on_each_pair's_order": {"agree": 5, "disagree": 0, "too_close_to_tell": 1}, "mean_difference": 0.135, "mean_absolute_difference_as_percent_of_the_mean_size": 7.3, "mean_absolute_difference_in_changes_between_members_as_percent_of_their_mean_size": 25.6}, "rev-vdW-DF2 against r²SCAN+rVV10": {"on_each_member's_sign": {"agree": 4, "disagree": 0}, "on_each_pair's_order": {"agree": 5, "disagree": 0, "too_close_to_tell": 1}, "mean_difference": 0.005, "mean_absolute_difference_as_percent_of_the_mean_size": 0.5, "mean_absolute_difference_in_changes_between_members_as_percent_of_their_mean_size": 11.6}, "RPBE against r²SCAN+rVV10": {"on_each_member's_sign": {"agree": 4, "disagree": 0}, "on_each_pair's_order": {"agree": 5, "disagree": 0, "too_close_to_tell": 1}, "mean_difference": 0.265, "mean_absolute_difference_as_percent_of_the_mean_size": 14.3, "mean_absolute_difference_in_changes_between_members_as_percent_of_their_mean_size": 32.6}}}, {"quantity": "the largest rise on the whole way from the reactants to the products, any desorption included, in eV", "methods_and_checks": ["Plane-wave PAW DFT on slabs in VASP 6.6.1, with no zero-point terms. A learned potential proposed the structures, r²SCAN+rVV10 converged them, and any other method is a single point on those. This sort of step hasn't been checked against measurements. Where 17 saddles from the same search were set against experiments, mostly for small molecules on silicon and metals, r²SCAN+rVV10's energy from the gas was off by 0.38 eV on average (70% of their mean size), and too low in 16. These checks, and any counts of repeated searches, are from calculations in our DFT code, another code. The quickest 26 of 28 steps that were searched afresh in both codes had the same sort of outcome, though in one a search found only a part of the path. Their r²SCAN+rVV10 barriers and other energies differed by a mean 0.018 eV (under 2%), and by at most 0.05 eV but for two reaction energies (0.13 and 0.28 eV), whose searches probably found different products. The other 2 weren't compared. RPBE has no dispersion term, so can put a state that dispersion binds, as it does a large adsorbed molecule, far too high. The methods' agreement is therefore also counted without it."], "members": [{"member": "HBr", "note": "Its path leads to Br (on 1 Ga) + *NH–H, in a form 0.50 eV above the lowest product found in r²SCAN+rVV10. The barrier to that one wasn't calculated.", "r²SCAN+rVV10": 1.87, "HSE06-D3(BJ)": 2.0, "rev-vdW-DF2": 1.87, "RPBE": 2.14}, {"member": "HCl", "r²SCAN+rVV10": 1.89, "HSE06-D3(BJ)": 2.03, "rev-vdW-DF2": 1.9, "RPBE": 2.19}, {"member": "HF", "r²SCAN+rVV10": 1.69, "HSE06-D3(BJ)": 1.86, "rev-vdW-DF2": 1.71, "RPBE": 1.9}, {"member": "HI", "note": "Its path leads to I (on 1 Ga) + *NH–H, in a form 0.55 eV above the lowest product found in r²SCAN+rVV10. The barrier to that one wasn't calculated.", "r²SCAN+rVV10": 1.97, "HSE06-D3(BJ)": 2.07, "rev-vdW-DF2": 1.96, "RPBE": 2.28}], "agreement": {"margin": 0.03, "all methods but RPBE": {"on_each_member's_sign": {"agree": 4, "disagree": 0}, "on_each_pair's_order": {"agree": 5, "disagree": 0, "too_close_to_tell": 1}}, "all methods": {"on_each_member's_sign": {"agree": 4, "disagree": 0}, "on_each_pair's_order": {"agree": 5, "disagree": 0, "too_close_to_tell": 1}}, "HSE06-D3(BJ) against r²SCAN+rVV10": {"on_each_member's_sign": {"agree": 4, "disagree": 0}, "on_each_pair's_order": {"agree": 5, "disagree": 0, "too_close_to_tell": 1}, "mean_difference": 0.135, "mean_absolute_difference_as_percent_of_the_mean_size": 7.3, "mean_absolute_difference_in_changes_between_members_as_percent_of_their_mean_size": 25.6}, "rev-vdW-DF2 against r²SCAN+rVV10": {"on_each_member's_sign": {"agree": 4, "disagree": 0}, "on_each_pair's_order": {"agree": 5, "disagree": 0, "too_close_to_tell": 1}, "mean_difference": 0.005, "mean_absolute_difference_as_percent_of_the_mean_size": 0.5, "mean_absolute_difference_in_changes_between_members_as_percent_of_their_mean_size": 11.6}, "RPBE against r²SCAN+rVV10": {"on_each_member's_sign": {"agree": 4, "disagree": 0}, "on_each_pair's_order": {"agree": 5, "disagree": 0, "too_close_to_tell": 1}, "mean_difference": 0.272, "mean_absolute_difference_as_percent_of_the_mean_size": 14.7, "mean_absolute_difference_in_changes_between_members_as_percent_of_their_mean_size": 38.4}}}, {"quantity": "the saddle's energy from the gas, in eV", "methods_and_checks": ["Plane-wave PAW DFT on slabs in VASP 6.6.1, with no zero-point terms. A learned potential proposed the structures, r²SCAN+rVV10 converged them, and any other method is a single point on those. This sort of step hasn't been checked against measurements. Where 17 saddles from the same search were set against experiments, mostly for small molecules on silicon and metals, r²SCAN+rVV10's energy from the gas was off by 0.38 eV on average (70% of their mean size), and too low in 16. These checks, and any counts of repeated searches, are from calculations in our DFT code, another code. The quickest 26 of 28 steps that were searched afresh in both codes had the same sort of outcome, though in one a search found only a part of the path. Their r²SCAN+rVV10 barriers and other energies differed by a mean 0.018 eV (under 2%), and by at most 0.05 eV but for two reaction energies (0.13 and 0.28 eV), whose searches probably found different products. The other 2 weren't compared. RPBE has no dispersion term, so can put a state that dispersion binds, as it does a large adsorbed molecule, far too high. The methods' agreement is therefore also counted without it."], "members": [{"member": "HBr", "note": "Its path leads to Br (on 1 Ga) + *NH–H, in a form 0.50 eV above the lowest product found in r²SCAN+rVV10. The barrier to that one wasn't calculated.", "r²SCAN+rVV10": 1.37, "HSE06-D3(BJ)": 1.48, "rev-vdW-DF2": 1.45, "RPBE": 2.14}, {"member": "HCl", "r²SCAN+rVV10": 1.39, "HSE06-D3(BJ)": 1.55, "rev-vdW-DF2": 1.48, "RPBE": 2.15}, {"member": "HF", "r²SCAN+rVV10": 1.06, "HSE06-D3(BJ)": 1.32, "rev-vdW-DF2": 1.2, "RPBE": 1.7}, {"member": "HI", "note": "Its path leads to I (on 1 Ga) + *NH–H, in a form 0.55 eV above the lowest product found in r²SCAN+rVV10. The barrier to that one wasn't calculated.", "r²SCAN+rVV10": 1.49, "HSE06-D3(BJ)": 1.52, "rev-vdW-DF2": 1.54, "RPBE": 2.28}], "agreement": {"margin": 0.03, "all methods but RPBE": {"on_each_member's_sign": {"agree": 4, "disagree": 0}, "on_each_pair's_order": {"agree": 4, "disagree": 0, "too_close_to_tell": 2}}, "all methods": {"on_each_member's_sign": {"agree": 4, "disagree": 0}, "on_each_pair's_order": {"agree": 4, "disagree": 0, "too_close_to_tell": 2}}, "HSE06-D3(BJ) against r²SCAN+rVV10": {"on_each_member's_sign": {"agree": 4, "disagree": 0}, "on_each_pair's_order": {"agree": 4, "disagree": 0, "too_close_to_tell": 2}, "mean_difference": 0.14, "mean_absolute_difference_as_percent_of_the_mean_size": 10.5, "mean_absolute_difference_in_changes_between_members_as_percent_of_their_mean_size": 56.5}, "rev-vdW-DF2 against r²SCAN+rVV10": {"on_each_member's_sign": {"agree": 4, "disagree": 0}, "on_each_pair's_order": {"agree": 5, "disagree": 0, "too_close_to_tell": 1}, "mean_difference": 0.09, "mean_absolute_difference_as_percent_of_the_mean_size": 6.8, "mean_absolute_difference_in_changes_between_members_as_percent_of_their_mean_size": 21.4}, "RPBE against r²SCAN+rVV10": {"on_each_member's_sign": {"agree": 4, "disagree": 0}, "on_each_pair's_order": {"agree": 5, "disagree": 0, "too_close_to_tell": 1}, "mean_difference": 0.74, "mean_absolute_difference_as_percent_of_the_mean_size": 55.7, "mean_absolute_difference_in_changes_between_members_as_percent_of_their_mean_size": 35.1}}}, {"quantity": "the adsorption energy, in eV", "methods_and_checks": ["Plane-wave PAW DFT on slabs in VASP 6.6.1, with no zero-point terms. A learned potential proposed the structures, r²SCAN+rVV10 converged them, and any other method is a single point on those. This sort of step hasn't been checked against measurements. Where 17 saddles from the same search were set against experiments, mostly for small molecules on silicon and metals, r²SCAN+rVV10's energy from the gas was off by 0.38 eV on average (70% of their mean size), and too low in 16. These checks, and any counts of repeated searches, are from calculations in our DFT code, another code. The quickest 26 of 28 steps that were searched afresh in both codes had the same sort of outcome, though in one a search found only a part of the path. Their r²SCAN+rVV10 barriers and other energies differed by a mean 0.018 eV (under 2%), and by at most 0.05 eV but for two reaction energies (0.13 and 0.28 eV), whose searches probably found different products. The other 2 weren't compared. RPBE has no dispersion term, so can put a state that dispersion binds, as it does a large adsorbed molecule, far too high. The methods' agreement is therefore also counted without it."], "members": [{"member": "HBr", "r²SCAN+rVV10": -0.5, "HSE06-D3(BJ)": -0.51, "rev-vdW-DF2": -0.42, "RPBE": 0.0}, {"member": "HCl", "r²SCAN+rVV10": -0.5, "HSE06-D3(BJ)": -0.48, "rev-vdW-DF2": -0.42, "RPBE": -0.03}, {"member": "HF", "r²SCAN+rVV10": -0.63, "HSE06-D3(BJ)": -0.54, "rev-vdW-DF2": -0.51, "RPBE": -0.2}, {"member": "HI", "r²SCAN+rVV10": -0.48, "HSE06-D3(BJ)": -0.55, "rev-vdW-DF2": -0.42, "RPBE": 0.03}], "agreement": {"margin": 0.03, "all methods but RPBE": {"on_each_member's_sign": {"agree": 4, "disagree": 0}, "on_each_pair's_order": {"agree": 1, "disagree": 0, "too_close_to_tell": 5}}, "all methods": {"on_each_member's_sign": {"agree": 1, "disagree": 0, "too_close_to_tell": 3}, "on_each_pair's_order": {"agree": 1, "disagree": 1, "too_close_to_tell": 4}}, "HSE06-D3(BJ) against r²SCAN+rVV10": {"on_each_member's_sign": {"agree": 4, "disagree": 0}, "on_each_pair's_order": {"agree": 1, "disagree": 0, "too_close_to_tell": 5}, "mean_difference": 0.0075, "mean_absolute_difference_as_percent_of_the_mean_size": 9.0, "mean_absolute_difference_in_changes_between_members_as_percent_of_their_mean_size": 113.3}, "rev-vdW-DF2 against r²SCAN+rVV10": {"on_each_member's_sign": {"agree": 4, "disagree": 0}, "on_each_pair's_order": {"agree": 3, "disagree": 0, "too_close_to_tell": 3}, "mean_difference": 0.085, "mean_absolute_difference_as_percent_of_the_mean_size": 16.1, "mean_absolute_difference_in_changes_between_members_as_percent_of_their_mean_size": 40.0}, "RPBE against r²SCAN+rVV10": {"on_each_member's_sign": {"agree": 1, "disagree": 0, "too_close_to_tell": 3}, "on_each_pair's_order": {"agree": 3, "disagree": 0, "too_close_to_tell": 3}, "mean_difference": 0.477, "mean_absolute_difference_as_percent_of_the_mean_size": 90.5, "mean_absolute_difference_in_changes_between_members_as_percent_of_their_mean_size": 60.0}}}, {"quantity": "the reaction energy, in eV", "methods_and_checks": ["Plane-wave PAW DFT on slabs in VASP 6.6.1, with no zero-point terms. A learned potential proposed the structures, r²SCAN+rVV10 converged them, and any other method is a single point on those. This sort of step hasn't been checked against measurements. Where 17 saddles from the same search were set against experiments, mostly for small molecules on silicon and metals, r²SCAN+rVV10's energy from the gas was off by 0.38 eV on average (70% of their mean size), and too low in 16. These checks, and any counts of repeated searches, are from calculations in our DFT code, another code. The quickest 26 of 28 steps that were searched afresh in both codes had the same sort of outcome, though in one a search found only a part of the path. Their r²SCAN+rVV10 barriers and other energies differed by a mean 0.018 eV (under 2%), and by at most 0.05 eV but for two reaction energies (0.13 and 0.28 eV), whose searches probably found different products. The other 2 weren't compared. RPBE has no dispersion term, so can put a state that dispersion binds, as it does a large adsorbed molecule, far too high. The methods' agreement is therefore also counted without it."]}]}